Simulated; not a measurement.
{"formula": "K2Sr3Br8", "space_group": "C2/m", "property": "effective masses", "method": {"name": "r²SCAN+rVV10 without spin–orbit coupling or phonons, as the bare bands' conductivity masses, averaged over each edge's carriers at 300 K", "program": "The DFT code and BoltzTraP2 26.3.1", "known_error": "We have no test on bands as narrow as its holes', whose masses depend strongly on the functional, and whose real carriers often hop as small polarons, while in our tests the electrons' masses of 12 semiconductors were 8% off HSE06's."}, "notes": ["A carrier's mass is the harmonic mean over directions.", "The distance to the next band is the least at one k-point, among the states within 0.1 eV of the edge.", "Coordinates of k are in the reciprocal axes of the conventional cell.", "The remaining notes are on the crystal's structure and ground state.", "The gap of a halide in r²SCAN+rVV10 is typically 25 to 35% too narrow, by our tests."], "caution": "Some of these results are doubtful; see the notes after them.", "structure": {"cell": {"a": 15.925, "b": 9.008, "c": 7.634, "beta": 109.78}, "sites": [["K", "4i", 0.2693, 0, 0.8445], ["Sr", "2a", 0, 0, 0], ["Sr", "4h", 0, 0.2606, 0.5], ["Br", "4i", 0.1087, 0, 0.4165], ["Br", "4i", 0.3823, 0, 0.561], ["Br", "8j", 0.1157, 0.229, 0.9044]], "relaxed_in": "r²SCAN+rVV10", "starting_structure": "a calculated one from the Alexandria database"}, "values": {"electron_mass_mₑ": 0.41, "electron_masses_by_direction_mₑ": {"along b": 0.38, "at 6° from c": 0.4, "at 6° from the normal to the bc plane": 0.44}, "electron_density_of_states_mass_mₑ": 0.4, "effective_density_of_conduction_states_at_300_K_per_cm3": 6.4e+18, "conduction_bottom_at": "Γ", "distance_to_the_next_conduction_band_eV": 0.68, "hole_mass_mₑ": 8.6, "hole_masses_by_direction_mₑ": {"at 6° from the normal to the bc plane": 5.1, "along b": 8.5, "at 6° from c": 29}, "hole_density_of_states_mass_mₑ": 13, "effective_density_of_valence_states_at_300_K_per_cm3": 1.2e+21, "valence_top_at": "near k = (0.17, 0.44, −0.47)", "distance_to_the_next_valence_band_eV": 0.0}, "ground_state": {"method": "r²SCAN+rVV10", "program": "dft", "energy_above_hull_meV_per_atom": 66, "magnetic_order": "none"}, "notes_on_the_results": {"notes": ["HSE06 puts the valence top near k = (0, 0.38, 0), so the holes' masses may differ from these."]}, "run_times": {"this_property": ["r²SCAN+rVV10 single point with band energies, 5 runs (13 atoms, 24 k-points): from 5 s (bands at 37 k-points) to 52 s (bands at 320 k-points) on 16 vCPUs, summing to 1.7 min.", "r²SCAN+rVV10 single point with band energies (13 atoms, 24 k-points, bands at 1 k-point): 10 s on 4 vCPUs (Intel Xeon).", "BoltzTraP2, band interpolation and Boltzmann transport (13 atoms, 9 bands, 510 irreducible k-points): 5 s on 4 vCPUs (AMD EPYC).", "Together these used 28 vCPU-minutes."]}}